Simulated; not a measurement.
{"property": "energy of a planar fault", "host": "InAs", "host_structure": "zinc-blende", "fault": "antiphase boundary on (1 1 0)", "condition": "+2% of biaxial strain", "series": ["The antiphase boundary on (1 1 0) in zinc-blende InAs, by biaxial strain"], "definition": "The energy is the excess over the perfect crystal, for each unit of the fault's area. The two elements change places across the boundary, so that as built like atoms bond, as many of each. As it relaxed, its two sides moved 0.5 Å sideways from the ideal structure's. The strain lies in the fault's plane, and the crystal is free along the normal.", "method": "r²SCAN, with plane waves and PAW, in a periodic cell of 56 atoms with no vacuum, and two boundaries in its 60 Å. Its structure was searched for in the unstrained neutral crystal. The learned potential PET-MAD relaxed 4 shaken starts, and 4 in cells doubled in the plane. r²SCAN relaxed the ideal structure, the potential's lowest and a shake of the best, with the atoms and the cell's third vector free. No atom was added or removed. The best was then shaken and relaxed again with the biaxial strain, so a quite different form that this favours would be missed. The plane waves faded out smoothly about a cutoff of 390 eV, with Gaussian smearing of 0.01 eV, and energies are taken to zero width. It was relaxed on 6×5×1 k-points, and its energy is on 11×8×1. The DFT code's search for lower electronic states ran on each final structure, and included magnetic ones. HSE06, PBEsol and LDA repeated it as single points on r²SCAN's structures, at 300, 300 and 300 eV. The structures were scaled by 0.996 for PBEsol and 0.986 for LDA, which brings the pure host to that functional's own volume. HSE06 took the coarser mesh, and its energies add r²SCAN's change from that to the finer one. TASK gave band edges alone. There is no spin–orbit coupling, and no vibration or temperature. Neighbours are listed out to 3.23 Å, or to 1.22 times the nearest one's distance if that is more.", "known_errors": "Boundaries of this sort haven't been checked against measurements. Cells half as long again moved 14 faults' energies by 1.2 mJ/m² (0.5%) on average, and at most by 9 (2.5%). A search with about three times the starts changed none of 19 boundaries drawn at random. The effect of strain or of carriers hasn't been checked against measurements.", "doubts": ["Some of these results are doubtful; see the notes after them."], "fault_energy_mJ_per_m2": {"r2SCAN": 408, "HSE06": 401, "PBEsol": 335, "LDA": 343}, "agreement": "The methods agree on the sign. They span 73, or 20% of their mean size.", "band_edges": {"about": "These are one-electron levels of the repeated cell, with no exciton. Each shift is from the perfect crystal's edge, aligned by the atoms' potentials midway between faults, and a narrowing over the gap means that the bands overlap. r²SCAN looked for the edges at the crystal's valleys and along lines of the plane's zone, and the other functionals took its best k-points, which are in the cell's first two reciprocal vectors. A share is a level's within 4 Å of a fault's middle, where 29% of the atoms lie. A level that the fault binds weakly or repels depends on the faults' spacing. A shift away from the gap comes from the repetition, and a lone fault has none. Against 12 measured falls of an exciton's energy at stacking faults, HSE06's narrowing had a median error of 23% (0.03 eV). It was within 15% for six of seven faults in 4H-SiC and 78% too large for the (4,1) fault, and 31 to 52% too small in GaN, ZnO and GaAs. Other boundaries' levels weren't checked. Cells half as long again moved five narrowings by 0.02 eV (14%) on average, and more than doubled 3C-SiC's, which is polar.", "r2SCAN": {"perfect_gap_eV": 0.137, "narrowing_eV": 0.144, "last_filled_level": {"shift_eV": 0.364, "share_near_a_fault": 0.42, "k_in_the_plane": [0.05, 0.0]}, "first_empty_level": {"shift_eV": 0.22, "share_near_a_fault": 0.38, "k_in_the_plane": [0.0, 0.0]}}, "TASK": {"perfect_gap_eV": 0.367, "narrowing_eV": 0.295, "last_filled_level": {"shift_eV": 0.297, "share_near_a_fault": 0.48, "k_in_the_plane": [0.05, 0.0]}, "first_empty_level": {"shift_eV": 0.002, "share_near_a_fault": 0.26, "k_in_the_plane": [0.0, 0.0]}}, "agreement_on_the_narrowing": "The methods agree on the sign. They span 0.151, or 69% of their mean size."}, "at_the_fault_r2SCAN": {"energy_for_each_cell_of_the_plane_meV": 698.5, "area_of_that_cell_ang2": 27.46, "on_the_coarser_mesh_mJ_per_m2": 405, "expansion_along_the_normal_ang": 0.044, "nearest_inequivalent_atoms": [{"element": "In", "height_ang": -5.39, "neighbours_ang": "1 As at 2.647, 1 As at 2.652, 2 As at 2.680", "bader_charge_e": 0.84}, {"element": "As", "height_ang": -5.32, "neighbours_ang": "2 In at 2.670, 2 In at 2.680", "bader_charge_e": -0.84}, {"element": "As", "height_ang": -3.26, "neighbours_ang": "1 In at 2.647, 1 In at 2.659, 2 In at 2.675", "bader_charge_e": -0.84}, {"element": "In", "height_ang": -3.19, "neighbours_ang": "3 As at 2.674, 1 As at 2.711", "bader_charge_e": 0.83}, {"element": "As", "height_ang": -1.08, "neighbours_ang": "1 As at 2.461, 3 In at 2.711", "bader_charge_e": -0.57}, {"element": "In", "height_ang": -1.03, "neighbours_ang": "1 As at 2.659, 2 As at 2.711, 1 In at 2.784", "bader_charge_e": 0.59}]}, "perfect_crystal_r2SCAN": {"space_group": "F-43m (216)", "unstrained_cell_to_which_the_indices_refer": {"a_ang": 6.109, "b_ang": 6.109, "c_ang": 6.109, "alpha": 90.0, "beta": 90.0, "gamma": 90.0}, "bulk_modulus_at_fixed_shape_and_sites_GPa": 57, "unstrained_gap_eV": 0.09, "stress_xx_yy_zz_GPa_tension_positive": [2.4, 1.9, 0.0], "atoms": [{"element": "In", "neighbours_ang": "2 As at 2.659, 2 As at 2.681", "bader_charge_e": 0.84}, {"element": "As", "neighbours_ang": "2 In at 2.659, 2 In at 2.681", "bader_charge_e": -0.84}]}, "structure_r2SCAN": {"space_group": "Pnnm (58)", "cell_ang": [[4.406, 0.0, 0.0], [0.0, 6.231, 0.0], [0.0, 0.0, 59.806]], "atoms_ang": ["In 2.202 3.402 1.019", "As -0.001 4.929 1.034", "In -0.001 0.286 3.169", "As 2.202 1.813 3.150", "In 2.202 3.403 5.278", "As -0.001 4.930 5.306", "In -0.001 0.286 7.446", "As 2.202 1.812 7.405", "In 2.202 3.407 9.523", "As -0.001 4.932 9.593", "In -0.001 0.320 11.717", "As 2.202 1.835 11.652", "In 2.202 3.280 13.884", "As -0.001 4.860 13.836", "As -0.001 -0.177 15.988", "In 2.202 1.403 15.940", "As 2.202 2.848 18.172", "In -0.001 4.363 18.107", "As -0.001 -0.249 20.231", "In 2.202 1.276 20.301", "As 2.202 2.871 22.419", "In -0.001 4.397 22.379", "As -0.001 -0.247 24.519", "In 2.202 1.280 24.546", "As 2.202 2.870 26.674", "In -0.001 4.397 26.655", "As -0.001 -0.246 28.790", "In 2.202 1.281 28.805", "As 2.202 2.869 30.937", "In -0.001 4.396 30.922", "As -0.001 -0.245 33.053", "In 2.202 1.281 33.072", "As 2.202 2.868 35.209", "In -0.001 4.396 35.181", "As -0.001 -0.244 37.308", "In 2.202 1.282 37.349", "As 2.202 2.867 39.496", "In -0.001 4.391 39.426", "As -0.001 -0.268 41.555", "In 2.202 1.247 41.620", "As 2.202 2.938 43.739", "In -0.001 4.518 43.787", "In -0.001 0.165 45.843", "As 2.202 1.745 45.891", "In 2.202 3.436 48.010", "As -0.001 4.951 48.075", "In -0.001 0.292 50.204", "As 2.202 1.816 50.134", "In 2.202 3.401 52.282", "As -0.001 4.927 52.322", "In -0.001 0.287 54.449", "As 2.202 1.815 54.422", "In 2.202 3.402 56.558", "As -0.001 4.928 56.577", "In -0.001 0.287 58.708", "As 2.202 1.814 58.693"]}, "notes_on_the_results": {"doubts": ["In HSE06 the DFT code warned of gap_may_close. That is a numerical caution on a cell with little or no gap, and not a finding."]}, "run_times": ["r²SCAN relaxation of the perfect crystal, in the DFT code (2 atoms): 10 s on 8 vCPUs (AMD EPYC).", "a search of a boundary's structures on the learned potential PET-MAD (56 atoms): 46 s on 16 vCPUs (AMD EPYC).", "r²SCAN relaxation of a fault, with single points of it and of the perfect crystal, in the DFT code (56 atoms): 1,169 s on 16 vCPUs (AMD EPYC).", "r²SCAN relaxation of a fault under its strain or carriers, with single points of it and of the perfect crystal, in the DFT code (56 atoms): 789 s on 16 vCPUs (AMD EPYC).", "HSE06 single points on r²SCAN's structures, in the DFT code (56 atoms): 2,196 s on 16 vCPUs (Intel Xeon).", "PBEsol search for the perfect crystal's volume, in the DFT code (2 atoms): 4 s on 8 vCPUs (AMD EPYC).", "PBEsol single points on r²SCAN's structures, in the DFT code (56 atoms): 215 s on 16 vCPUs (Intel Xeon).", "LDA search for the perfect crystal's volume, in the DFT code (2 atoms): 4 s on 8 vCPUs (AMD EPYC).", "LDA single points on r²SCAN's structures, in the DFT code (56 atoms): 126 s on 16 vCPUs (AMD EPYC).", "TASK single points on r²SCAN's structures, in the DFT code (56 atoms): 681 s on 16 vCPUs (Intel Xeon)."]}